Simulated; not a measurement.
{"formula": "BaNdZn3GaO7", "space_group": "P6_3mc", "property": "large polarons", "method": {"name": "r²SCAN, by Fröhlich's model and Feynman's solution of it, from the band masses, the Born charges and the vibrations at Γ", "program": "our DFT code", "known_error": "In our tests on six simple semiconductors and halides, the electrons' coupling lay within 20% of the value that follows from measurements in five (listed by Devreese, arXiv:cond-mat/0004497) and was half of it in CuCl (whose measured phonon we took from memory), and holes, edges of d or f bands and compounds of Pb, Bi or Po weren't tested; none of those tests used our PAW files with 4f in the core."}, "notes": ["With 4f held in the core, the band edges are those of the other electrons, and the real crystal may have a 4f level between them.", "Masses are in electron masses, at the polar phonons' energy from each band edge, and α is the Fröhlich coupling. The model leaves out short-range forces, which can trap a carrier whatever its α.", "The remaining notes are on the crystal's structure and ground state.", "Nd is calculated as trivalent, with its 4f electrons held in the core, so their moment and levels are left out. Its PAW file is pslibrary's, regenerated with an added f projector that was set by agreement with VASP.", "The gap in r²SCAN is usually too narrow, but the 4f levels that are left out, above all Pr's and Tb's, can really lie inside a wide gap, and make the real one narrower still."], "caution": "Some of these results are doubtful; see the notes after them.", "structure": {"cell": {"a": 6.419, "c": 10.514}, "sites": [["Ba", "2b", "1/3", "2/3", 0], ["Nd", "2b", "1/3", "2/3", 0.3438], ["Zn", "6c", 0.1692, 0.8308, 0.6562], ["Ga", "2a", 0, 0, 0.4068], ["O", "2a", 0, 0, 0.2282], ["O", "6c", 0.1549, 0.8451, 0.4673], ["O", "6c", 0.4945, 0.5055, 0.199]], "relaxed_in": "r²SCAN", "starting_structure": "a calculated one from the Open Quantum Materials Database"}, "values": {"electron_frohlich_coupling": null, "electron_polaron_binding_meV": null, "electron_polaron_mass_m_e": null, "hole_frohlich_coupling": null, "hole_polaron_binding_meV": null, "hole_polaron_mass_m_e": null, "mean_longitudinal_polar_phonon_meV": null}, "ground_state": {"method": "r²SCAN", "program": "our DFT code", "energy_above_hull_meV_per_atom": 5, "magnetic_order_without_4f_moments": "none"}, "notes_on_the_results": {"notes": ["A vibration at Γ is imaginary, at 95i cm⁻¹, so the crystal would distort. That vibration's kinetic energy is 92% O.", "ε∞ is 3.81. What follows is for the undistorted crystal, and leaves out any vibration that stays imaginary with the long wave's own field. By the others, 1/ε∞ − 1/ε₀, as a mean over directions, is 0.248. The longitudinal polar modes that screen most lie between 6 and 83 meV. One mean stands for them only roughly. Of all this, only ε∞ counts as a value.", "Electrons, at Γ: the conductivity mass is 0.33, and α uses ⟨√m⟩² = 0.33. Summed over the polar modes, α is 3.59, and with a mean phonon of 29 meV the length √(ħ/2mω) is 20.2 Å. The polaron is bound by 108 meV, and its mass is 0.73. None of these numbers for the electrons counts as a value, since the crystal would distort.", "Holes, at Γ: the conductivity mass is 1.8, and α uses ⟨√m⟩² = 3.3, over 4 bands. Summed over the polar modes, α is 11.25, and with a mean phonon of 29 meV the length √(ħ/2mω) is 6.3 Å. The polaron is bound by 471 meV, and its mass is 170. With the band's anisotropy, the coupling is taken to add to the polaron's mass as α = 9.70 would in a round band. The bands' mixing, which is left out, would make the polaron heavier. By direction and band, the masses run from about 0.58 to 36 or more, so one mass stands for them only roughly. The polaron's binding and mass are unsure, since so strongly coupled a carrier may well trap itself and hop, which a large polaron's model doesn't describe. None of these numbers for the holes counts as a value, since the crystal would distort, and since in some directions their band turns back short of the energy at which its mass is fitted, which can make the conductivity mass several times too light."]}, "run_times": {"this_property": ["Our DFT code, r²SCAN DFPT Γ-point phonons, permittivity and Born charges with their ground state (26 atoms, 75 k-points, 144-point k-mesh for the field's response in a reduced basis): 38 min on 16 vCPUs (Intel Xeon).", "Our DFT code, r²SCAN single point with band energies (26 atoms, 48 k-points, bands at 42 k-points): 23 s on 16 vCPUs (Intel Xeon).", "Together these used 10 vCPU-hours."]}}